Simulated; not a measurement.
{"formula": "Sr2CuAl2", "space_group": "Immm", "property": "optical response and colour of a metal", "method": {"name": "r²SCAN", "program": "dft", "known_error": "In our tests on 21 metals, its reflectance near 633 nm missed the measured one by 4 percentage points in the median, but by 19 to 28 in copper, TiN and AuAl₂, and in an earlier test by 38 in VN."}, "notes": ["The spectrum is that of independent particles, without local fields or spin–orbit coupling. The free electrons' damping isn't calculated, but taken as 0.1 eV. The transitions between bands are smeared by 0.1 eV, and their lifetimes, which would smooth peaks and dips, are left out.", "A reflectance is a flat surface's at normal incidence, and the colour is that of its mirror reflection in daylight. They and ε are means over polarisations. The film is free-standing and has that mean ε, and the sunlight is AM1.5G. The sphere is far smaller than the wavelength, and a value for a range is a mean over photon energy. The dip is the lowest clear local minimum from 390 to 750 nm, and its place is only rough.", "r²SCAN puts the filled d bands of Cu too high, so any transitions from them begin too low, in a true metal by some tenths of an eV.", "The lowest plasmon is taken as the first energy at which ε₁ rises through zero with an ε₂ under 2, or under 5 if that zero is sharp. The strongest peak of energy loss can lie far higher. Over 8 eV ε₁ often grazes zero, so the plasmon can be many eV wide, and another zero could have counted. Its energy hasn't been tested against measurement."], "structure": {"cell": {"a": 4.509, "b": 5.558, "c": 10.468}, "sites": [["Sr", "4i", 0, 0, 0.3089], ["Cu", "2b", 0, 0.5, 0.5], ["Al", "4g", 0, 0.2363, 0]], "relaxed_in": "r²SCAN", "starting_structure": "a calculated one from the Alexandria database"}, "values": {"unscreened_plasma_energy_of_free_electrons_eV": 3.56, "least_unscreened_plasma_energy_over_polarisations_eV": 2.15, "polarisation_of_plasmon_and_onset": "along a", "lowest_plasmon_eV": 11.15, "interband_onset_eV": null, "reflectance_percent": {"450 nm": 52, "550 nm": 57, "633 nm": 56, "650 nm": 58}, "permittivity_at_633_nm": {"ε1": -3.6, "ε2": 11}, "dip_in_reflectance": {"wavelength_nm": 600, "reflectance_percent": 53}, "interband_ε2": {"0.5 eV": 30, "0.75 eV": 37, "1 eV": 31, "1.25 eV": 25, "1.5 eV": 19, "2 eV": 11, "3 eV": 7.5, "5 eV": 4.0}, "plasmonic_quality_−ε1/ε2_at_633_nm": 0.32, "colour_CIELAB": {"L*": 80, "a*": -5, "b*": 4, "C*": 6}, "sunlight_absorbed_by_an_opaque_piece_percent": 42, "daylight_through_a_10_nm_film_percent": 34, "width_of_hyperbolic_range_eV": 0.0, "absorption_of_a_small_sphere_in_water_um2_per_um3": {"400 to 700 nm": 22, "700 to 1350 nm": 5.3}, "mean_interband_ε2_from_800_to_2500_nm": 29}, "ground_state": {"method": "r²SCAN", "program": "dft", "energy_above_hull_meV_per_atom": 101, "magnetic_order": "none"}, "notes_on_the_results": {"notes": ["The free electrons' plasma energy is 3.56 eV (4.2 along a, 4.0 along b and 2.1 along c). The plasmon is given for light polarised along a, where the crystal conducts best. That polarisation's ε₁ first rises through zero at 2.02 eV, but with an ε₂ of 5.3 that is too damped to count as a plasmon. The lowest zero that is sharp, or has little loss, is the plasmon at 11.15 eV.", "For light polarised along a, the ε₂ of the transitions between bands is already over 1 at 0.3 eV, the lowest energy that is looked at, so no onset is given. A clear window, in which it stays under 1 just above the plasmon, is looked for only where the plasmon lies under 5 eV.", "At 633 nm, by axis, ε is −1.6 + 5.6i along a, −21 + 12i along b and 12 + 17i along c. Depending on the polarisation, it reflects 40% along a, 83% along b and 46% along c, a contrast of 42 points by the unrounded values.", "Between 0.5 and 5 eV, a small sphere of it in water absorbs with its most prominent peak at 1.95 eV, where its cross-section for each volume is 15 μm² per μm³ and ε is −1.8 + 5.7i for the polarisation that absorbs most. By 5 eV that cross-section has risen further, to 122. The sphere's plasmon needs ε₁ near −3.5 and a small ε₂.", "From 0.51 eV to 2.43 eV, ε₁ is negative for one polarisation and positive for another, and that is the widest of several such stretches. But to count as hyperbolic it has to be larger in size than ε₂ in both, and no such range is 0.05 eV wide. Within that stretch it comes nearest at 1.84 eV, where ε is −4.3 + 7.0i along a, −26 + 17i along b and 12 + 14i along c."]}, "run_times": {"this_property": ["r²SCAN single point with independent-particle optics (5 atoms, 576 k-points, 288-point k-mesh for the optics, 71 bands, k·p interpolation between the k-points): 83 s on 4 vCPUs (Intel Xeon)."]}}